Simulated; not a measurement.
{"formula": "Ba2GeO4", "space_group": "P2_1/c", "property": "point defect", "of": {"defect": "Cl on O's site", "site": ["O", "4e", 0.299, 0.5074, 0.073]}, "method": {"name": "r²SCAN supercell at one k-point, searched from several starting structures in PBEsol, relaxed in VASP, given its energies by single points in our DFT code, corrected for its size, and set against HSE06's band edges", "program": "VASP 6.6.1 for the supercells' structures, with our DFT code for their energies, our DFT code for the band edges and the permittivity, and pydefect 0.10.1 for the correction", "known_error": "Twenty donors' levels were 0.15 eV from measured ones on average, but the seven deeper than 0.1 eV were 0.4 off and the worst 1.4; formation energies were 0.5 eV off for Schottky and Frenkel pairs, nearly all in halides, and a like calculation of neutral oxygen vacancies was 0.8 eV off. All those tests but the oxygen vacancies' had VASP's energies for the supercells, and not our DFT code's. The cells weren't relaxed again in our DFT code, which would usually change the energies only slightly. A capture's relaxation and emission peak are more sensitive to that."}, "notes": ["The remaining notes are on the crystal's structure and ground state.", "The gap in r²SCAN is typically 20 to 30% too narrow, by our tests."], "caution": "Some of these results are doubtful; see the notes after them.", "values": {"host_band_gap_eV": 5.83, "stable_charges": [1, -1], "transition_levels": [{"charges": "+1/-1", "above_valence_band_eV": 4.2, "below_conduction_band_eV": 1.63}], "formation_energy_with_fermi_level_at_valence_band_top_eV": {"+1": -1.23, "0": 3.15, "-1": 7.17}, "formation_energy_with_fermi_level_in_mid_gap_eV": 1.68, "growth_for_these_energies": {"favours_the_defect": "most", "chemical_potentials_from_elements_at_0_K_eV": {"Cl": -2.69, "O": -3.0}, "in_equilibrium_with": ["elemental Ge", "solid Ba₅GeO₄Cl₆ (structure by analogy)"]}, "capture_of_a_carrier": {"charge_before": -1, "captures": "hole", "zero_phonon_line_eV": 4.02, "relaxation_energy_eV": 1.29, "mean_phonon_energy_meV": 50, "huang_rhys_factor": 25.9, "classical_barrier_to_nonradiative_capture_eV": 1.44, "emission_peak_if_radiative_eV": 2.73, "emission_width_at_300_K_eV": 0.69}}, "structure": {"cell": {"a": 6.01, "b": 7.61, "c": 11.832, "beta": 118.13}, "sites": [["Ba", "4e", 0.0355, -0.0012, 0.3028], ["Ba", "4e", 0.3192, 0.658, 0.5793], ["Ge", "4e", 0.336, 0.2209, 0.5805], ["O", "4e", 0.1459, 0.1805, 0.1399], ["O", "4e", 0.231, 0.1826, 0.9269], ["O", "4e", 0.299, 0.5074, 0.073], ["O", "4e", 0.3457, 0.7222, 0.3249]], "relaxed_in": "r²SCAN", "starting_structure": "a calculated one from the Alexandria database"}, "ground_state": {"method": "r²SCAN", "program": "our DFT code", "energy_above_hull_meV_per_atom": 0, "magnetic_order": "none"}, "notes_on_the_results": {"notes": ["Charges from +1 to −1 were calculated, in a supercell of 56 atoms whose images lie 9.7 Å apart. There, at one mean-value k-point, away from Γ, VASP relaxed 13 defect structures with PBEsol, and then, with r²SCAN, the best at each charge that the defect held. A relaxation stops, often at its first step in the second functional, once it is predicted to gain under 4 meV more in the first or 8 meV in the second, and that gain is counted. One that runs out of steps may have up to 50 meV left. The size correction (after Kumagai and Oba) uses a static permittivity of 13 to 21 by axis. Of three sites it is on the one that is lowest at a charge of +1, by 0.00 and 0.10 eV in PBEsol. Its other charges were started only there, and on another site its levels may differ. Of the four sites that O has, only three were calculated.", "Aligned by the mean electrostatic potential, HSE06's valence-band top lies 0.78 eV below r²SCAN's, and its conduction-band bottom 0.21 eV above r²SCAN's, whose gap is 4.83 eV with the supercell's settings. Unless it is said below, a deep level stays put while those edges move, so its depth changes by that edge's shift.", "The formation energies and levels are from single points in our DFT code with r²SCAN, at the same k-point, on the structures that VASP relaxed: the perfect cell's and the defect's at charges of +1, 0 and −1. The elements' energies are our DFT code's too, as the chemical potentials are. The structures, the spins, the orbitals that decide which states count and the relaxation that follows a capture are VASP's. So are r²SCAN's own gap and band edges above, and the energy by which the perfect crystal traps a carrier, which therefore compares only roughly with the energies here.", "The level (+1/−1) takes more than one electron at once (negative U), and there the charge 0 lies 0.18 eV higher.", "At a charge of +1, it has 1 Ge at 2.21 Å and 2 Ba at 2.86 to 3.18 Å, where O had 1 Ge at 1.75 Å and 2 Ba at 2.55 to 3.00 Å, and lies 0.5 Å off the site. At a charge of −1, it has 2 Ge at 2.68 to 3.10 Å, 4 Ba at 2.79 to 3.10 Å and 3 O at 2.81 to 3.12 Å, where O had 1 Ge at 1.75 Å, 2 Ba at 2.55 to 3.00 Å and 1 O at 2.88 Å, and lies 1.2 Å off the site.", "At a charge of −1 the defect can capture a hole from the valence-band top, which frees 4.02 eV. The atoms then move, by 4.0 amu^½ Å in mass-weighted distance, and give 1.29 eV to phonons, so the emission peaks at 2.73 eV. Of that relaxation, 0.42 eV is the correction for the cell's size, mostly for the ions' polarisation beyond it. The motion and its forces are only those within the cell. By the forces that set off that motion, the phonons' mean energy is 50 meV, and so the Huang–Rhys factor is 26. That makes the band 0.60 eV wide at half its height in the cold, and 0.69 eV at 300 K. The two states' parabolas cross 1.4 eV up, which is the classical barrier to capture without light. Any error in HSE06's gap passes into these energies. This capture is at the level (0/−1), 4.02 eV above the valence-band top and 1.81 eV below the conduction-band bottom. That isn't among the levels above, since the state at a charge of 0 misses being stable by 0.18 eV where it comes nearest. In that state, with one unpaired electron and 58% of the atoms' spin on one Ge and one O, it has 1 Ge at 2.48 Å, 4 Ba at 2.85 to 3.21 Å and 2 O at 2.88 to 2.93 Å, where O had 1 Ge at 1.75 Å and 2 Ba at 2.55 to 3.00 Å, and lies 1.0 Å off the site. Stiff modes rule the phonons' mean energy, so the Huang–Rhys factor is a lower bound. The hole is taken from its band's edge, though by this method it first traps itself in this crystal, by 0.92 eV, which would lower the zero-phonon line by as much. In our tests in GaN, this method's emission peaks were 0.15 to 0.9 eV too low.", "At a charge of −1 at least one starting structure didn't settle, or rearranged the whole cell, and is left out.", "Cl₂ and O₂ are taken as no richer than at 1000 K and 1 bar, and all else is at 0 K. With the Fermi level less than 1.23 eV above the valence-band top its energy is below zero, so it would form until it had pushed the Fermi level back. The supercell's shape and volume were held, and the strain around this Cl reaches its images, so the formation energies may be too high or too low.", "Only the nearest neighbours are listed, so longer bonds may be left out. HSE06 often makes so wide a gap too narrow, by a few tenths of an eV or, in the widest, by over 2 eV, so levels may lie further from one edge or both than is given, and one just inside the true gap may be missed. The edges' error also passes into the formation energies of charged states, and of those with a shallow or localised carrier."]}, "run_times": {"this_property": ["Our DFT code, r²SCAN single point (28 atoms, 24 k-points): 15 s on 4 vCPUs (AMD EPYC).", "Our DFT code, HSE06 single point with band energies (28 atoms, 12 k-points, bands at 1 k-point): 2.2 min on 16 vCPUs (AMD EPYC).", "Our DFT code, r²SCAN single point with band energies (28 atoms, 40 k-points, bands at 4 k-points): 11 s on 16 vCPUs (AMD EPYC).", "Our DFT code, r²SCAN DFPT Γ-point phonons, permittivity and Born charges with their ground state (28 atoms, 24 k-points, further k-points of its own for the field's response): 2.0 min on 16 vCPUs (AMD EPYC).", "pydefect, finite-size charge corrections, 13 runs: 2 s each on 4 vCPUs (Intel Xeon), summing to 26 s.", "Our DFT code, r²SCAN single point, 4 runs (56 atoms, 1 k-point): from 25 s to 5.4 min (spin-polarised) on 4 vCPUs (Intel Xeon), summing to 7.2 min.", "Its runs, timed or not, include those on the perfect crystal, and any on an element, but not those behind its hull of competing phases."]}}